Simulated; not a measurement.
{"formula": "Cs2PaI2Br4", "space_group": "C2/m", "property": "magnetic ground state among collinear orders", "method": {"name": "r²SCAN+rVV10", "program": "dft", "known_error": "On compounds of Ce, Yb and the actinides in our tests, it told rightly whether a magnet has a net moment or is an antiferromagnet in 29 of 41, and gave moments to 30 of 43 that have no magnetic order. Its competing phases and elements may have used any of our builds. Put on one zero, their energies agreed within 0.13 meV per atom in nine of ten, but about one magnetic run in fifty ended in another state."}, "notes": ["The moments are spins alone, and a site's is that within a sphere whose radius is about 0.4 of its atom's shortest bond.", "The values with spin–orbit coupling rest on a further run, with no atom moved and the spins started along c. All the others leave it out.", "Few compounds of Pa have been made, so a missing competing phase is likelier than usual.", "A partly filled 5f shell has several states in r²SCAN, and a calculation can end in one that is up to 0.1 eV per atom above the lowest, with another gap and another ranking of the magnetic orders.", "The moments on protactinium are the spins alone, without the orbital moment, which opposes the spin and is usually as large or larger. The real moments on protactinium, and their order, may be quite different, or they may vanish.", "r²SCAN puts the filled 5f levels of protactinium too high and the empty ones too low, so the real gap may be much wider than r²SCAN's, as it was by 1.5 to 2 eV in our tests of three dioxides.", "With spin–orbit coupling a gap in r²SCAN+rVV10 is usually too narrow, so it needn't be nearer the real one than the gap without."], "caution": "Some of these results are doubtful; see the notes after them.", "values": {"magnetic_order": "ferromagnetic", "kind_of_order_is_decided_in_this_method": false, "net_moment_μB_per_formula_unit": 1.0, "magnetisation_T": 0.032, "site_moments_μB": {"Pa": 0.97}, "with_spin_orbit": {"sizes_of_spin_moments_μB": {"Pa": 0.9}, "net_spin_moment_μB_per_formula_unit": 0.94}, "without_it_on_the_same_k_points": {"sizes_of_spin_moments_μB": {"Pa": 0.97}, "net_spin_moment_μB_per_formula_unit": 1.0}, "list_of_orders": [{"order": "spins opposed in all of the Pa–Pa pairs at 6.46 Å, none at 7.89 Å and all at 8.11 Å", "energy_meV_per_magnetic_atom": -0.3}, {"order": "spins opposed in none of the Pa–Pa pairs at 6.46 Å, none at 7.89 Å and all at 8.11 Å", "energy_meV_per_magnetic_atom": -0.2}, {"order": "spins opposed in all of the Pa–Pa pairs at 6.46 Å, all at 7.89 Å and half at 8.11 Å", "energy_meV_per_magnetic_atom": -0.2}, {"order": "spins opposed in none of the Pa–Pa pairs at 6.46 Å, all at 7.89 Å and half at 8.11 Å", "energy_meV_per_magnetic_atom": -0.2}, {"order": "parallel spins", "energy_meV_per_magnetic_atom": 0}]}, "structure": {"cell": {"a": 14.179, "b": 7.893, "c": 6.461, "beta": 89.07}, "sites": [["Cs", "4i", 0.3437, 0, 0.747], ["Pa", "2a", 0, 0, 0], ["I", "4i", 0.1805, 0, 0.2486], ["Br", "8j", 0.0776, 0.2549, 0.7519]], "relaxed_in": "r²SCAN+rVV10", "starting_structure": "a calculated one from the Alexandria database"}, "ground_state": {"method": "r²SCAN+rVV10", "program": "dft", "energy_above_hull_meV_per_atom": 8}, "notes_on_the_results": {"notes": ["By their coarse meshes of k-points, the list's energies can be several meV off.", "The lowest orders that were compared lie within 1 meV per magnetic atom of each other, so in this method the crystal would order only below about 10 K, if at all, unless other pairs of spins couple more strongly.", "The magnetic order is undecided, since the lowest states are too close to rank with confidence. One of them has opposed spins and no net moment, and the values are for another.", "No state is clearly lower than this one, of those found from 11 collinear starts. The list's distances and energies, per Pa, are from rougher runs with fewer k-points, on the structure relaxed from parallel spins. With the full k-points, and relaxed only where that promised a gain, the best other state lies 0.3 meV per Pa lower. That is so slight that parallel spins are shown by convention. The gap depends on the order: in r²SCAN+rVV10 and on the same k-points, another state, with opposed spins and no net moment, has a gap that is 0.07 eV wider. The list leaves out further states, from 0.0 up."]}}